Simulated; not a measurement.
{"formula": "Pd2SbTe3", "space_group": "P-3m1", "property": "orbital make-up of the electronic states", "method": {"name": "r²SCAN, with Löwdin's projections of the states", "program": "our DFT code", "known_error": "In our tests on 61 crystals, our DFT code and VASP agreed within 0.05 eV on a centre and 1 point on a share nine times in ten, but another choice of orbitals often changes a share by 10 to 60% of itself, and typically moves a centre by 0.1 eV, or by 0.3 for an early metal's d and 0.7 for a metal's p."}, "notes": ["Our DFT code projects the states on free atoms' orbitals, made orthogonal by Löwdin's method, and our own script averages over energy, so counts and shares are approximate.", "A shell's centre is the mean energy of the middle 80% of its filled states, over all its element's atoms, and its marks are the means around their 10% and 90% points. Its count includes its share of the bonds, so a formally empty shell has one too.", "Energies are from the Fermi level, and states are counted down to −12 eV, or −17 for Sb 5s, Sb 5p, Te 5s and Te 5p. A shell may have gaps between its marks, so its centre is a mean and needn't be a level. Weight in a distant band can pull a mark far out, and the centre too.", "Densities of states are of both spins, and are converged to about 5%, except beside narrow peaks and in dips. Those at the Fermi level are averaged over about 0.1 eV, so beside a steep edge they take in its tail.", "The rest of the states lies in shells that aren't named, such as most elements' outer s, or in no orbital, as between the atoms. Most metals' empty p shells aren't projected on, so their neighbours' counts and shares take in part of that weight.", "These states are calculated without spin–orbit coupling, which would split Sb 5p and Te 5p."], "structure": {"cell": {"a": 8.134, "c": 5.164}, "sites": [["Pd", "1a", 0, 0, 0], ["Pd", "3e", 0.5, 0, 0], ["Sb", "2d", "1/3", "2/3", 0.2816], ["Te", "6i", 0.1716, 0.8284, 0.7393]], "relaxed_in": "r²SCAN", "starting_structure": "a calculated one from the Alexandria database"}, "values": {"filled_shells": {"Pd 4d": {"electrons_per_atom": 9.2, "centre_eV": -3.66, "lower_mark_eV": -5.2, "upper_mark_eV": -2.1}, "Sb 5s": {"electrons_per_atom": 1.8, "centre_eV": -9.02, "lower_mark_eV": -10.5, "upper_mark_eV": -3.1}, "Sb 5p": {"electrons_per_atom": 3.1, "centre_eV": -2.97, "lower_mark_eV": -6.4, "upper_mark_eV": -0.4}, "Te 5s": {"electrons_per_atom": 1.9, "centre_eV": -11.66, "lower_mark_eV": -12.7, "upper_mark_eV": -6.5}, "Te 5p": {"electrons_per_atom": 4.1, "centre_eV": -3.39, "lower_mark_eV": -5.8, "upper_mark_eV": -0.9}}, "states_at_the_fermi_level_per_eV_per_atom": 0.48, "mean_states_per_eV_per_atom_in_ranges_from_the_fermi_level": {"−1.5 to 0 eV": 0.5, "−0.3 to 0 eV": 0.51, "0 to 0.3 eV": 0.39, "0 to 1.5 eV": 0.48}, "shares_at_the_fermi_level_percent": {"Te 5p": 48, "Sb 5p": 23, "Pd 4d": 20, "Te 5s": 4, "Sb 5s": 2, "the rest": 4}, "states_at_the_fermi_level_per_eV_per_atom_of_its_element": {"Pd 4d": 0.28, "Sb 5s": 0.045, "Sb 5p": 0.66, "Te 5s": 0.034, "Te 5p": 0.46}}, "ground_state": {"method": "r²SCAN", "program": "our DFT code", "energy_above_hull_meV_per_atom": 40, "magnetic_order": "none"}, "notes_on_the_results": {"notes": ["Within 1.5 eV of the Fermi level the density of states, per eV and atom and averaged over about 0.1 eV, is highest (0.70) at −1.30 eV. Within 1.5 eV of the Fermi level it is lowest (0.32) at +0.25 eV."]}, "run_times": {"this_property": ["Our DFT code, r²SCAN single point with density of states (12 atoms, 175 k-points, 1,300-point k-mesh for the density of states): 31 s on 16 vCPUs (AMD EPYC)."]}}